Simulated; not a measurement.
{"material": "In(101) on YOF(0001) (rhombohedral oxyfluoride structure)", "family": "metal films on oxides and halides", "design": {"metal": "In(101)", "substrate": "YOF(0001)"}, "interface": "In(101) on YOF(0001) (rhombohedral oxyfluoride structure)", "metal_structure": "body-centred tetragonal", "model": "A clean film on a clean face, at 0 K. It is strained to a common cell with at least six of its atoms to a layer, and never to a smaller one or a multiple of that, even where the two lattices match, so it usually meets the face at many different sites. The work of adhesion is the work to part them, or twice the metal's surface energy if that is less. The contact angle follows from it by the Young–Dupré equation.", "method": "r²SCAN+rVV10 with PAW at 450 eV, in the DFT code. The learned potential PET-MAD searched for the face's reconstruction and the film's placing, and DFT relaxed the lowest that it found, with the ceramic's lower half held and the film's outer layers rigid. There is no dipole correction. Each material's crystal and surface energy, and an insulator's band edges, were calculated once beforehand, and aren't among this design's timed runs.", "check_against_measurements": {"summary": "The work of adhesion was compared with published wetting, mostly read at second hand (Harding 1970, Ogino 1973, Li 1992, Gladkikh 2015, and others). Nearly all is of liquid drops, whose works were divided by 0.78, the median ratio of the liquids' measured tensions to the calculated surface energies. On 46 pairs, changes were 0.73 J/m² off, against 0.84 for predicting none, but changes of substrate alone were no better than predicting none, and Fe, Co and Ni on silica came out about 1 J/m² too low. So the least change is supported only for a change of metal. A single contact angle, fitted to all pairs, does better, at 0.60. Pairs that reacted in the laboratory were left out, though some are allowed here, such as Ti on MgO. The angle was not scored, and the height and the barrier are unchecked. Three pairs that were found later, on Y₂O₃ and BaTiO₃, were missed by 0.4 to 0.6 J/m², and leave those figures nearly as they are. Only 16 of the listed crystals were compared, so the rest are unchecked, as are films of Sb, Bi and compounds.", "properties": {"work of adhesion": {"bar": "missed, with an error in a change of 0.73 J/m² where at most 0.45 was allowed, and 73% of signs right where 80% were needed", "least_change_taken_as_resolved": "0.8 J/m²"}}, "failed": {"a work of adhesion's change between two substrates": "an error in a change of 0.68 J/m², against a bar of 0.45 and 0.60 for predicting no change"}}, "work_of_adhesion_J_per_m2": 0.32, "work_to_part_J_per_m2": 0.32, "work_to_part_before_sides_relax_J_per_m2": 0.33, "work_to_part_by_PET_MAD_J_per_m2": 0.17, "given_back_as_sides_relax_J_per_m2": {"film": 0.01, "ceramic": 0.0}, "contact_angle_degrees": 112, "metal_surface_energy_J_per_m2": 0.52, "ceramic_surface_energy_mean_of_both_faces_J_per_m2": 0.68, "first_layer_above_highest_ceramic_atom_angstrom": 2.91, "first_layer_to_nearest_ceramic_atom": {"In–F": {"least_angstrom": 2.89, "mean_angstrom": 3.21, "film_atoms": 9, "film_atoms_near_the_least": 5, "near_means_within_angstrom": 0.35}, "In–Y": {"least_angstrom": 4.06, "mean_angstrom": 4.24, "film_atoms": 9, "film_atoms_near_the_least": 9, "near_means_within_angstrom": 0.35}, "In–O": {"least_angstrom": 4.62, "mean_angstrom": 4.77, "film_atoms": 9, "film_atoms_near_the_least": 9, "near_means_within_angstrom": 0.35}}, "in_the_top_angstrom_of_a_cell_of_the_bare_face": "1 F", "area_angstrom2": 86.9, "film_principal_strains": [0.0343, -0.0173], "angle_as_laid_between_film_shortest_in_plane_bond_and_face_shortest_repeat_degrees": 19.1, "k_mesh": [3, 3, 1], "electron_barrier_with_HSE06_edges_eV": 2.77, "ceramic_HSE06_gap_on_its_mesh_eV": 6.66, "barrier_range_over_the_middle_atoms_eV": 0.08, "barrier_definition": "The bulk's HSE06 conduction edge, lined up on the electrostatic potential at the slab's middle atoms, less the slab's r²SCAN+rVV10 Fermi level. The range is the span of those atoms' line-ups. That span is between single sites of a thin, relaxed slab, and isn't the mean's error. In 173 test designs the innermost atoms alone moved the mean by at most about 0.25 eV.", "bulk_HSE06_and_r2SCAN_edges_seconds_on_16_CPUs": 13, "crystals": ["YOF is indexed in R-3m, with a = 3.786 Å, c = 18.834 Å, as DFT relaxed it. It started from the Crystallography Open Database's entry 2106385, which PET-MAD relaxed first."], "structure_relaxed_by_PET_MAD": {"cell_angstrom": [[-1.893, 9.836, 0.0], [-7.572, -6.558, 0.0], [0.0, 0.0, 33.218]], "elements": ["F", "F", "F", "F", "F", "F", "F", "Y", "Y", "Y", "Y", "Y", "Y", "Y", "O", "O", "O", "O", "O", "O", "O", "O", "O", "O", "O", "O", "O", "O", "Y", "Y", "Y", "Y", "Y", "Y", "Y", "F", "F", "F", "F", "F", "F", "F", "F", "F", "F", "F", "F", "F", "F", "Y", "Y", "Y", "Y", "Y", "Y", "Y", "O", "O", "O", "O", "O", "O", "O", "O", "O", "O", "O", "O", "O", "O", "Y", "Y", "Y", "Y", "Y", "Y", "Y", "F", "F", "F", "F", "F", "F", "F", "In", "In", "In", "In", "In", "In", "In", "In", "In", "In", "In", "In", "In", "In", "In", "In", "In", "In", "In", "In", "In", "In", "In", "In", "In", "In", "In", "In", "In", "In", "In", "In", "In", "In", "In", "In"], "positions_angstrom": [[-7.573, -0.001, 5.5], [-5.68, 3.278, 5.5], [-3.787, 6.556, 5.5], [-5.68, -3.28, 5.5], [-3.787, -0.001, 5.5], [-1.894, 3.278, 5.5], [-1.894, 9.835, 5.5], [-5.68, 1.092, 6.562], [-3.786, 4.37, 6.562], [-1.894, 7.649, 6.562], [-3.786, -2.187, 6.562], [-1.894, 1.092, 6.562], [-7.572, -2.187, 6.562], [-7.572, 4.37, 6.562], [-3.787, 2.185, 7.126], [-1.894, 5.464, 7.126], [-7.573, 2.185, 7.126], [-1.894, -1.094, 7.126], [-7.573, -4.373, 7.126], [-5.68, -1.094, 7.126], [-5.68, 5.464, 7.126], [-5.679, 1.092, 8.813], [-3.786, 4.371, 8.813], [-1.893, 7.65, 8.813], [-3.786, -2.187, 8.813], [-1.893, 1.092, 8.813], [-7.572, -2.187, 8.813], [-7.572, 4.371, 8.813], [-3.786, 2.185, 9.375], [-1.893, 5.464, 9.375], [-7.572, 2.185, 9.375], [-1.893, -1.094, 9.375], [-7.572, -4.372, 9.375], [-5.679, -1.094, 9.375], [-5.679, 5.464, 9.375], [-7.572, 0.0, 10.426], [-5.679, 3.279, 10.426], [-3.786, 6.558, 10.426], [-5.679, -3.279, 10.426], [-3.786, 0.0, 10.426], [-1.893, 3.279, 10.426], [0.0, 0.0, 10.426], [-3.789, 2.187, 11.837], [-1.891, 5.466, 11.837], [-7.572, 2.185, 11.836], [-1.897, -1.09, 11.836], [-7.57, -4.369, 11.836], [-5.679, -1.091, 11.837], [-5.68, 5.469, 11.838], [-7.578, -0.002, 12.848], [-5.68, 3.279, 12.849], [-3.79, 6.562, 12.849], [-5.677, -3.28, 12.851], [-3.789, 0.006, 12.85], [-1.892, 3.284, 12.848], [-1.896, 9.839, 12.843], [-5.687, 1.092, 13.444], [-3.786, 4.375, 13.43], [-1.899, 7.653, 13.434], [-3.788, -2.177, 13.445], [-1.894, 1.101, 13.434], [-7.566, -2.19, 13.442], [-7.572, 4.367, 13.436], [-7.589, -0.007, 15.142], [-5.672, 3.282, 15.147], [-3.792, 6.558, 15.15], [-5.67, -3.292, 15.15], [-3.782, 0.016, 15.15], [-1.895, 3.288, 15.15], [-1.9, 9.841, 15.135], [-5.697, 1.086, 15.675], [-3.788, 4.375, 15.668], [-1.896, 7.66, 15.67], [-3.793, -2.168, 15.677], [-1.889, 1.099, 15.671], [-7.557, -2.19, 15.676], [-7.578, 4.358, 15.673], [-3.786, 2.2, 16.862], [-1.901, 5.47, 16.866], [-7.577, 2.19, 16.791], [-1.884, -1.093, 16.832], [-7.584, -4.378, 16.83], [-5.684, -1.091, 16.774], [-5.673, 5.459, 16.867], [-2.197, 5.373, 19.411], [-3.816, 2.622, 19.405], [-0.754, 1.883, 19.515], [-7.084, 0.19, 19.907], [-3.986, -0.387, 19.9], [-3.026, 8.457, 19.508], [-5.988, -2.779, 19.874], [-5.348, 5.408, 19.396], [-7.592, 3.197, 19.674], [-7.69, -1.448, 22.463], [-2.532, 3.074, 22.338], [-6.89, -4.704, 22.39], [-5.138, 0.947, 22.464], [-1.936, -0.126, 22.392], [-8.405, 1.828, 22.408], [-4.402, -2.416, 22.489], [-3.319, 6.311, 22.321], [-5.712, 4.066, 22.356], [-8.873, 0.089, 25.019], [-3.825, 4.461, 25.019], [-8.242, -3.19, 25.019], [-6.349, 2.275, 25.019], [-3.194, 1.182, 25.019], [-9.504, 3.368, 25.019], [-5.718, -1.004, 25.019], [-4.456, 7.74, 25.019], [-6.98, 5.554, 25.019], [-1.81, 4.684, 27.718], [-4.334, 2.498, 27.718], [-1.179, 1.405, 27.718], [-6.858, 0.312, 27.718], [-3.703, -0.781, 27.718], [-2.441, 7.962, 27.718], [-6.227, -2.967, 27.718], [-4.965, 5.776, 27.718], [-7.489, 3.591, 27.718]]}, "structure_relaxed_by_DFT": {"cell_angstrom": [[-1.893, 9.836, 0.0], [-7.572, -6.558, 0.0], [0.0, 0.0, 33.218]], "elements": ["F", "F", "F", "F", "F", "F", "F", "Y", "Y", "Y", "Y", "Y", "Y", "Y", "O", "O", "O", "O", "O", "O", "O", "O", "O", "O", "O", "O", "O", "O", "Y", "Y", "Y", "Y", "Y", "Y", "Y", "F", "F", "F", "F", "F", "F", "F", "F", "F", "F", "F", "F", "F", "F", "Y", "Y", "Y", "Y", "Y", "Y", "Y", "O", "O", "O", "O", "O", "O", "O", "O", "O", "O", "O", "O", "O", "O", "Y", "Y", "Y", "Y", "Y", "Y", "Y", "F", "F", "F", "F", "F", "F", "F", "In", "In", "In", "In", "In", "In", "In", "In", "In", "In", "In", "In", "In", "In", "In", "In", "In", "In", "In", "In", "In", "In", "In", "In", "In", "In", "In", "In", "In", "In", "In", "In", "In", "In", "In", "In"], "positions_angstrom": [[-7.573, -0.001, 5.5], [-5.68, 3.278, 5.5], [-3.787, 6.556, 5.5], [-5.68, -3.28, 5.5], [-3.787, -0.001, 5.5], [-1.894, 3.278, 5.5], [-1.894, 9.835, 5.5], [-5.68, 1.092, 6.562], [-3.786, 4.37, 6.562], [-1.894, 7.649, 6.562], [-3.786, -2.187, 6.562], [-1.894, 1.092, 6.562], [-7.572, -2.187, 6.562], [-7.572, 4.37, 6.562], [-3.787, 2.185, 7.126], [-1.894, 5.464, 7.126], [-7.573, 2.185, 7.126], [-1.894, -1.094, 7.126], [-7.573, -4.373, 7.126], [-5.68, -1.094, 7.126], [-5.68, 5.464, 7.126], [-5.679, 1.092, 8.813], [-3.786, 4.371, 8.813], [-1.893, 7.65, 8.813], [-3.786, -2.187, 8.813], [-1.893, 1.092, 8.813], [-7.572, -2.187, 8.813], [-7.572, 4.371, 8.813], [-3.786, 2.185, 9.375], [-1.893, 5.464, 9.375], [-7.572, 2.185, 9.375], [-1.893, -1.094, 9.375], [-7.572, -4.372, 9.375], [-5.679, -1.094, 9.375], [-5.679, 5.464, 9.375], [-7.572, 0.0, 10.426], [-5.679, 3.279, 10.426], [-3.786, 6.558, 10.426], [-5.679, -3.279, 10.426], [-3.786, 0.0, 10.426], [-1.893, 3.279, 10.426], [0.0, 0.0, 10.426], [-3.787, 2.185, 11.791], [-1.891, 5.464, 11.791], [-7.572, 2.185, 11.789], [-1.893, -1.092, 11.79], [-7.572, -4.372, 11.789], [-5.679, -1.093, 11.791], [-5.679, 5.466, 11.791], [-7.573, -0.002, 12.84], [-5.681, 3.279, 12.839], [-3.785, 6.559, 12.839], [-5.676, -3.28, 12.839], [-3.786, 0.002, 12.839], [-1.892, 3.278, 12.839], [-1.893, 9.837, 12.837], [-5.682, 1.093, 13.403], [-3.786, 4.372, 13.397], [-1.892, 7.651, 13.399], [-3.783, -2.183, 13.402], [-1.892, 1.093, 13.4], [-7.569, -2.19, 13.402], [-7.572, 4.372, 13.4], [-7.578, -0.006, 15.086], [-5.679, 3.283, 15.086], [-3.782, 6.554, 15.086], [-5.671, -3.282, 15.085], [-3.786, 0.007, 15.085], [-1.897, 3.279, 15.085], [-1.893, 9.836, 15.082], [-5.684, 1.091, 15.654], [-3.787, 4.371, 15.645], [-1.89, 7.653, 15.651], [-3.784, -2.18, 15.652], [-1.891, 1.092, 15.652], [-7.566, -2.192, 15.653], [-7.575, 4.372, 15.654], [-3.798, 2.192, 16.702], [-1.891, 5.451, 16.709], [-7.573, 2.185, 16.678], [-1.89, -1.092, 16.679], [-7.572, -4.372, 16.676], [-5.677, -1.094, 16.677], [-5.668, 5.474, 16.705], [-1.927, 4.988, 19.556], [-4.32, 2.589, 19.571], [-1.141, 1.714, 19.645], [-6.937, 0.44, 19.66], [-3.842, -0.632, 19.658], [-2.754, 8.18, 19.63], [-6.311, -2.779, 19.664], [-5.187, 5.835, 19.556], [-7.566, 3.543, 19.63], [-7.646, -1.331, 22.318], [-2.554, 3.07, 22.302], [-6.958, -4.617, 22.317], [-5.083, 0.864, 22.318], [-1.946, -0.205, 22.31], [-8.278, 1.916, 22.311], [-4.459, -2.444, 22.318], [-3.248, 6.316, 22.304], [-5.722, 4.092, 22.297], [-8.87, 0.083, 24.897], [-3.822, 4.455, 24.897], [-8.239, -3.196, 24.897], [-6.346, 2.269, 24.897], [-3.191, 1.176, 24.897], [-9.501, 3.362, 24.897], [-5.715, -1.01, 24.897], [-4.453, 7.734, 24.897], [-6.977, 5.548, 24.897], [-1.806, 4.678, 27.596], [-4.33, 2.492, 27.596], [-1.175, 1.399, 27.596], [-6.854, 0.306, 27.596], [-3.699, -0.787, 27.596], [-2.437, 7.956, 27.596], [-6.223, -2.973, 27.596], [-4.961, 5.77, 27.596], [-7.485, 3.585, 27.596]]}, "run_times": ["search of a film's placings with PET-MAD (120 atoms): 116 s on 16 vCPUs (AMD EPYC).", "r²SCAN+rVV10 relaxation of a slab, 5 runs (36 to 120 atoms): 31 to 559 s each on 16 vCPUs (AMD EPYC).", "r²SCAN+rVV10 levels of a slab (120 atoms): 101 s on 16 vCPUs (AMD EPYC)."]}